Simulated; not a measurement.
{"formula": "In2Si2O7", "space_group": "Fd-3m", "property": "spin–orbit splittings at the band edges", "method": {"name": "r²SCAN with spin–orbit coupling", "program": "dft", "known_error": "In our tests on 11 semiconductors with no atom heavier than tellurium, r²SCAN's split-off energies were typically 5% under the measured ones (in Carrier and Wei, arXiv:cond-mat/0403409), while its gaps are usually too narrow, and its spin splittings have had only one test against measurement (Sakano et al., arXiv:1205.3005)."}, "notes": ["The bands, and so the gap, were made self-consistent with spin–orbit coupling, with no atom moved.", "The crystal has an inversion, which with time reversal keeps every level twofold, so no band's spins are split.", "The remaining notes are on the crystal's structure and ground state.", "A real form can lie above another if it is made at high pressure or temperature. DFT can also misrank two forms, as r²SCAN puts rutile above anatase, and hcp Co above bcc.", "The gap in r²SCAN is typically 20 to 30% too narrow, by our tests."], "caution": "The crystal's structure or ground state is in some doubt; see the notes after the results.", "structure": {"origin_choice": 2, "cell": {"a": 9.432}, "sites": [["In", "16c", 0, 0, 0], ["Si", "16d", 0.5, 0.5, 0.5], ["O", "8a", 0.125, 0.125, 0.125], ["O", "48f", 0.4289, 0.125, 0.125]], "relaxed_in": "r²SCAN", "starting_structure": "a measured one from the Crystallography Open Database"}, "values": {"r²SCAN_gap_without_the_coupling_eV": 2.67, "r²SCAN_gap_with_the_coupling_eV": 2.67, "valence_top_at": "X", "conduction_bottom_at": "Γ", "valence_spin_splitting_meV": 0, "valence_spin_splitting_coefficient_α_eV_Å": 0, "conduction_spin_splitting_meV": 0, "conduction_spin_splitting_coefficient_α_eV_Å": 0}, "ground_state": {"method": "r²SCAN", "program": "dft", "energy_above_hull_meV_per_atom": 113, "magnetic_order": "none"}, "notes_on_the_results": {"notes": ["Without the coupling, neither edge is a threefold level that lies clear of the other bands, so no split-off energy is given.", "The remaining notes are on the crystal's structure and ground state.", "The crystal lies 113 meV per atom above another structure of this formula, a measured one (COD 8101227) in space group C2/m."]}, "run_times": {"this_property": ["r²SCAN+SOC single point with band energies (22 atoms, 4×4×4 k-mesh, with a search for the band edges): 66 s on 16 vCPUs (AMD EPYC)."]}}